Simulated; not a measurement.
{"film": "amorphous In–Zn oxide (In:Zn = 1:2)", "defect": "one added H", "method": "Plane-wave PAW DFT in VASP 6.6.1, with the potentials In_d, Ga_d_GW, Zn, O and H, at 450 eV, in a periodic amorphous cell of about 72 metal atoms, made self-consistent at the one k-point (¼, ¼, ¼). Each run begins with a rough one in PBEsol, which in a charged cell gives a BRMIX warning, as it starts from neutral atoms. Every run is a single point at a structure that r²SCAN relaxed in our DFT code, in a cell that a learned potential had quenched. A defect's structure is a minimum from a search about one site. It needn't be the lowest there, nor its charge the stable one. The cell has one defect for about 100 O, and a uniform background cancels any charge. Its O are matched to the perfect film's by the least movement, which also names any vacant site, and a distance from the defect is from the nearest of that site and its H. r²SCAN and LAK are meta-GGAs, and HSE06 is a screened hybrid. A quadrupole coupling, as NMR sees it, is C_Q = eQV_zz/h, where V_zz is the largest principal value in size of the electric field gradient at the nucleus, with the atoms at rest and no spin. η is that tensor's asymmetry, from 0 to 1, and near 1 the sign of C_Q means little. Q is 2.85783 for ²H, −25.58 for ¹⁷O, 772 for ¹¹⁵In, 107 for ⁷¹Ga and 122 for ⁶⁷Zn, in mb (Pyykkö, Mol. Phys. 116, 1328, 2018), the last good to 8%. The cores are frozen, so their polarisation is left out. The atoms described are any H, any hydroxyl's O, the nearest metal to any H on metal and, where electrons are trapped, the nearby metal or pair of metals whose spheres gain most s electrons in r²SCAN. Beside an H, those must also match the metals that hold the electrons in our DFT code. If that leaves no O or no metal, the most changed one is added, which is that within 4 Å whose 1s level the defect moves most, up or down. In, Ga and Zn count as bonded to O within 2.65, 2.35 and 2.5 Å, and to H within 2.45, 2.2 and 2.25, and H to O within 1.3.", "film's_making": "The film is modelled by 7 cubic, periodic and stoichiometric cells of 156 atoms, with no surface and no hydrogen of their own. A learned potential cooled each from a melt, at 10 K/ps from 1,900 to 700 K, at no pressure. 1 more of this film's cells was dropped for beginning to crystallise. r²SCAN relaxed the cells to zero pressure, though a cube keeps a shear stress of about 1 GPa, and aged them: it put a vacancy (neutral, and +2) or a proton at each O, or a hydride beside each metal atom, relaxed, undid that and relaxed again, and kept any form that was over 0.04 eV lower with no O–O or metal–metal bond. A wider search can still find lower ones. A sputtered or ALD film isn't made so, and its structure may differ.", "known_errors": "Against PySCF's r²SCAN with all electrons in 11 small molecules, the gradients at In, Ga and Zn were on average 10 to 12% too small with the usual potentials, and 2 to 4% with semicore ones, which free the next s and p shells. With either they were about 4% too small at O, and 3% too large at H. In four cells of amorphous InGaZnO₄, semicore potentials raised In's by 10%, Ga's by 9% and Zn's by 4%. No value here is corrected for that. In five defects' cells with the usual potentials, a cutoff of 600 eV or four k-points moved an element's in r²SCAN by under 1% on average. No larger cell was tried, and no second code has repeated a film.", "lab_check": "Against seven measured couplings of Zn, Ga and O in crystalline oxides and hydroxides, r²SCAN's median miss was 20%, which misses our bar of 15%, LAK's 20% and HSE06's 18%. r²SCAN's were 20 to 26% too small at three Ga, 43% at the one Zn, and up to 17% too large at three O. With semicore potentials, which we tried afterwards, its median miss was 18%. We found none at In or H, or in a film.", "series": "Quadrupole couplings: added H atoms in amorphous In–Zn oxide (In:Zn = 1:2)", "cell": {"name": "cell 4, site 102", "atoms_with_no_defect": "In24 Zn48 O84", "side_Å": 12.48, "film's_density_g/cm³": 6.17}, "charge": "−1", "hydrogen_is": "a hydroxyl", "atoms_within_4_Å_of_the_defect_or_described_below,_by_their_numbers_in_this_cell,_xyz_in_Å": "H 156: 0.00 0.00 0.00; O 107: -0.11 0.92 0.30; O 135: -0.16 -2.22 0.18; Zn 31: 1.82 1.21 1.15; Zn 44: 0.29 2.22 -1.11; In 23: -2.30 0.63 1.28; O 133: 2.56 -0.67 0.82; In 18: -1.53 -1.91 -1.52; O 112: -0.46 -0.68 -2.80; O 123: -2.75 -1.05 -0.04; O 87: -1.11 -0.34 2.70; Zn 53: -0.26 -1.96 2.19; In 5: 1.90 -2.46 -0.28; O 155: 1.69 1.53 -2.27; Zn 65: 1.60 -0.27 -2.79; Zn 54: -1.44 1.00 -3.20; O 103: -1.32 2.63 -2.16; O 83: 2.12 -2.01 -2.28; O 129: 0.62 3.07 2.05; O 102: 1.96 0.88 3.10; In 16: -0.13 1.44 3.58; O 104: -3.62 1.50 -0.14; O 73: 3.02 2.54 0.20; Zn 40: 1.62 -3.35 2.87", "about_this_form": ["In r²SCAN this form's highest filled level lies over the conduction edge or within 0.3 eV of it, so in a larger cell the band may take its electrons.", "Its H is bonded as at charge +1, and metals nearby trap the two further electrons. Except in Ga-rich films with no In, such forms nearly always lie over their site's form at +1 in HSE06, even with the Fermi level at the conduction edge.", "The film doesn't go back once this defect is undone, so its changes include a lasting rearrangement."], "nuclei": [{"nucleus": "²H of atom 156", "is": "a hydroxyl's H", "neighbours_(and_how_many_O_each_metal_has)": "nearest O at 0.972 and 2.23 Å; its O has Zn at 1.97 Å (4 O), Zn at 2.13 Å (5 O), In at 2.41 Å (6 O)", "C_Q_MHz": {"r²SCAN": 0.281, "LAK": 0.281, "HSE06": 0.282}, "η": {"r²SCAN": 0.03, "LAK": 0.04, "HSE06": 0.03}}, {"nucleus": "¹⁷O of atom 107", "is": "a hydroxyl's O", "neighbours_(and_how_many_O_each_metal_has)": "Zn at 1.97 Å (4 O), Zn at 2.13 Å (5 O), In at 2.41 Å (6 O); H at 0.972 Å", "from_the_defect_Å": 0.97, "in_the_perfect_film": "Zn at 1.92 Å (4 O), Zn at 1.93 Å (4 O), In at 2.08 Å (6 O)", "moved_from_there_Å": 0.28, "in_the_perfect_film_in_r²SCAN": {"C_Q_MHz": 4.57, "η": 0.34}, "C_Q_MHz": {"r²SCAN": -6.01, "LAK": -6.32, "HSE06": -6.05}, "η": {"r²SCAN": 0.43, "LAK": 0.38, "HSE06": 0.46}}, {"nucleus": "⁶⁷Zn of atom 40", "is": "a metal with a share of the trapped electrons", "neighbours": "O at 1.92 and 1.99 Å; nearest metal Zn at 2.43 Å", "from_the_defect_Å": 4.69, "in_the_perfect_film": "O at 1.91, 1.91 and 1.93 Å; nearest metal Zn at 2.77 Å", "moved_from_there_Å": 0.13, "s_electrons_gained_in_r²SCAN": 0.11, "in_the_perfect_film_in_r²SCAN": {"C_Q_MHz": 46.3, "η": 0.34}, "C_Q_MHz": {"r²SCAN": 41.1, "LAK": 42.1, "HSE06": 42.4}, "η": {"r²SCAN": 0.69, "LAK": 0.71, "HSE06": 0.74}}, {"nucleus": "⁶⁷Zn of atom 53", "is": "a metal with a share of the trapped electrons", "neighbours": "O at 1.90, 2.03 and 2.09 Å; nearest metal Zn at 2.43 Å", "from_the_defect_Å": 2.95, "in_the_perfect_film": "O at 1.92, 1.97, 2.00 and 2.07 Å; nearest metal Zn at 2.89 Å", "moved_from_there_Å": 0.5, "s_electrons_gained_in_r²SCAN": 0.07, "in_the_perfect_film_in_r²SCAN": {"C_Q_MHz": 22.0, "η": 0.94}, "C_Q_MHz": {"r²SCAN": -18.9, "LAK": -19.1, "HSE06": -19.7}, "η": {"r²SCAN": 0.56, "LAK": 0.63, "HSE06": 0.63}}], "other_atoms_within_4_Å": {"columns": "the atom (and its neighbours), its distance from the defect in Å, C_Q in MHz in the perfect film in r²SCAN, the same here in r²SCAN, LAK and HSE06, and η here in r²SCAN", "rows": ["O 135 (In3Zn) 2.23 2.05 1.90 1.77 1.94 0.41", "Zn 31 (5 O, was 4 O) 2.47 27.1 9.2 9.6 -9.6 0.99", "Zn 44 (4 O) 2.50 13.6 18.0 18.1 18.2 0.38", "In 23 (6 O) 2.70 -138 286 286 300 0.75", "O 133 (In2Zn2) 2.77 2.84 -1.93 -1.84 -2.09 0.38", "In 18 (5 O) 2.88 -149 111 110 118 0.63", "O 112 (InZn3) 2.92 3.51 3.11 2.98 3.26 0.89", "O 123 (In2Zn2) 2.94 -3.95 -3.35 -3.12 -3.54 0.56", "O 87 (In2Zn, was In2Zn2) 2.94 -1.97 3.58 3.28 3.78 0.45", "In 5 (5 O) 3.12 -132 -115 -113 -118 0.59", "O 155 (Zn4) 3.22 -2.44 2.56 2.41 2.68 0.37", "Zn 65 (4 O) 3.23 -22.2 -30.7 -31.0 -32.3 0.59", "Zn 54 (4 O) 3.65 -10.1 10.8 11.0 11.0 0.87", "O 103 (InZn3) 3.65 -1.81 1.61 1.50 1.70 0.91", "O 83 (InZn2) 3.70 5.24 5.31 4.99 5.56 0.54", "O 129 (In2Zn2, was InZn3) 3.75 2.65 3.64 3.43 3.82 0.53", "O 102 (InZn3, was Zn5) 3.77 2.95 2.10 2.01 2.18 0.39", "In 16 (6 O, was 5 O) 3.86 -122 92 91 97 0.60", "O 104 (InZn3) 3.92 2.82 -2.76 -2.71 -2.85 0.92", "O 73 (Zn4) 3.95 -3.02 1.55 1.55 1.54 0.86"]}, "run_times": ["r²SCAN ground state, with core levels and field gradients, in VASP, 2 runs (156 to 157 atoms): 508 to 675 s each on 16 vCPUs (AMD EPYC, Intel Xeon).", "LAK ground state, with core levels and field gradients, in VASP (157 atoms): 858 s on 16 vCPUs (AMD EPYC).", "HSE06 ground state, with core levels and field gradients, in VASP (157 atoms): 1,622 s on 16 vCPUs (Intel Xeon)."]}